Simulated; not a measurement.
{"formula": "BaAg3In3", "space_group": "Pmmn", "property": "plasma frequency and Fermi velocity", "method": {"name": "r²SCAN", "program": "The DFT code and BoltzTraP2 26.3.1", "known_error": "In our tests on 28 metals, its plasma frequencies missed the measured ones by 13% in the median and were mostly too high, most of all in the magnets Fe and FeSn, at 1.7 and 2.6 times the measured."}, "notes": ["BoltzTraP2 interpolated the bands from 720 irreducible k-points. The sums over the Fermi surface are at 300 K, without spin–orbit coupling. The plasma frequency is Drude's, unscreened. All electrons are taken to have one mean free path λ, which isn't calculated. Correlations that make electrons heavier are left out."], "structure": {"origin_choice": 2, "cell": {"a": 4.748, "b": 7.828, "c": 9.287}, "sites": [["Ba", "2a", 0.25, 0.25, 0.2412], ["Ag", "2b", 0.25, 0.75, 0.4426], ["Ag", "4e", 0.25, 0.0333, 0.9177], ["In", "2b", 0.25, 0.75, 0.1272], ["In", "4e", 0.25, 0.0558, 0.6148]], "relaxed_in": "r²SCAN", "starting_structure": "a calculated one, made by putting other elements into a structure from the Materials Project or the Crystallography Open Database and relaxing it with the learned potential PET-OMat"}, "values": {"plasma_frequency_eV": 4.25, "rms_fermi_velocity_1e5_m_per_s": 6.88, "resistivity_times_mean_free_path_1e-16_ohm_m2": 19.9, "lowest_plasma_frequency_eV": 3.47, "highest_plasma_frequency_eV": 4.99, "resistivity_times_mean_free_path_along_best_axis_1e-16_ohm_m2": 14.1, "resistivity_times_mean_free_path_along_worst_axis_1e-16_ohm_m2": 31.6}, "ground_state": {"method": "r²SCAN", "program": "dft", "energy_above_hull_meV_per_atom": 26, "magnetic_order": "none"}, "notes_on_the_results": {"notes": ["The plasma frequency is 4.99 eV along a, 4.17 along b and 3.47 along c, with a root mean square of 4.25. On their own k-mesh, these sums have 0.36 states per eV and atom at the Fermi level.", "The resistivity times λ is 14.1 × 10⁻¹⁶ Ω m² along a, 20.8 along b and 31.6 along c, with a harmonic mean of 19.9."]}, "run_times": {"this_property": ["r²SCAN single point with band energies, 7 runs (14 atoms, 144 k-points): from 16 s (bands at 52 k-points) to 44 s (bands at 720 k-points) on 16 vCPUs (AMD EPYC), summing to 3.2 min.", "BoltzTraP2, band interpolation and Boltzmann transport, 4 runs (14 atoms, 8 bands): from 6 s (52 irreducible k-points) to 13 s (720 irreducible k-points) on 4 vCPUs (AMD EPYC), summing to 37 s.", "Together these used 54 vCPU-minutes."]}}